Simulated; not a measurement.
{"layers_of": "iPr-amd", "formula": "C8H17N2", "series": "Only the coverage changes.", "abbreviations": {"iPr-amd": "N,N'-diisopropylacetamidinate, C8H17N2"}, "face": "NiAl(110)", "about": "Part of a network of reactions for the thermal atomic layer deposition of NiAl on itself. The slab was cut from the crystal at rev-vdW-DF2's lattice (a = 2.881 Å), and is 6.2 Å thick, with its lowest 50% of atoms held and Al and Ni outermost. In rev-vdW-DF2 it had the lowest surface energy of 8 endings of 5 low-index faces that aren't polar, each in its smallest cell, at chemical potentials midway between those of the film's equilibria with its two neighbouring solids. In rev-vdW-DF2's tests of this slab with Cl, CO and an adatom, a finer k-mesh than the energies' moved an energy of adsorption by up to 0.02 eV (1.2%), a wider cell (where the site was the same) by 0.01 eV (1.1%), and more held layers by 0.04 eV (2.9%), where the percentages are of those energies' mean size.", "method": "Plane-wave PAW DFT in our DFT code. rev-vdW-DF2 made the structures and vibrations, from starts that learned potentials proposed, and r²SCAN+rVV10, optB88-vdW and RPBE are single points on those structures. optB88-vdW is close kin to rev-vdW-DF2, so their agreement shows little. RPBE has no dispersion, so it binds large fragments too weakly, to the slab and to each other. A star marks what is adsorbed. Energies are electronic, with no zero-point energy unless they say so. PET-MAD ran with D3 dispersion. The slab is Al56Ni56, with its lowest 56 atoms held, in a cell of 1.64 nm² by 27.5 Å, with a dipole correction. Its k-mesh is 2×2 shifted for structures and 3×3 for energies, which are extrapolated from a Gaussian smearing of 0.2 eV. Each energy had a search for lower electronic states. rev-vdW-DF2's also tested for a magnet, and the other methods have spin only where it found one. Each layer is the lowest that was found with every copy whole and touching the slab, and with no atom of the slab over about 1.8 Å from its site. It has to repeat with the cell, so an order that doesn't fit is missed. Copies may not come within bonding distance, of about 1.25 single bonds, except by metal, Si or B atoms, or as bare P. Nothing here tests a layer against breaking up, or against a compound of the film. The cell holds only a few copies, and some counts can't pack evenly in it. So where the binding jumps, and by how much, depends on the cell as well as on the ligand. ", "known_errors": ["Against 9 binding energies of H, O and small molecules on Ru, Rh and Ir, derived from measurements, the mean absolute error was 0.33 eV (29% of the mean size) in rev-vdW-DF2, 0.49 (43%) in r²SCAN+rVV10, 0.33 (29%) in optB88-vdW and 0.29 (25%) in RPBE. In rev-vdW-DF2, all of them were too strong. RPBE's error is mostly that of NH₃ and two alkanes, which it binds too weakly or not at all. In rev-vdW-DF2, 7 differences between them of over 0.2 eV (0.61 on average) were 25% off, and 100% had the right sign. So rev-vdW-DF2 missed our pass mark (0.2 eV and 25%, with differences under 50% off and 85% right in sign). Trends between faces are barely tested. No measured case had a halogen, a precursor or a large ligand, or was on Mo or a compound.", "Against the 7 densest layers seen in vacuum on Ru and Rh, the mean absolute error was 0.10 of a layer (17% of the mean size) in rev-vdW-DF2, 0.14 (23%) in r²SCAN+rVV10, 0.10 (17%) in optB88-vdW and 0.08 (14%) in RPBE. Ours end where one more molecule binds by under 30 kT, partly at assumed temperatures, and Cl's and Br's were 56% and 31% too dense in rev-vdW-DF2, though slow sticking may limit the measured ones. Against 2 measured falls of binding with coverage on Ru, the mean absolute error was 0.18 eV (41% of the mean size) in rev-vdW-DF2, 0.15 (34%) in r²SCAN+rVV10, 0.18 (40%) in optB88-vdW and 0.07 (16%) in RPBE. So rev-vdW-DF2 met our pass mark (20% in the layers, and 0.2 eV and 50% in the falls). No measured case was of a large ligand, or on Mo or a compound.", "For 42 random fragments and faces, a search twice as long from another seed differed by 0.010 eV a copy on average over 216 counts (4% of their mean change with coverage), and 0.24 at worst, where no atom of the slab had moved by over 0.8 Å. Where one had, it was 0.037 eV a copy on average over 69 counts (11% of their mean change with coverage), and 0.23 at worst.", "In 54 random cases with no spin in the narrower cells, VASP's r²SCAN+rVV10 gave the changes in a copy's mean energy with coverage within 0.011 eV of this program's on average (2.4% of their mean size), and 0.05 eV at worst."], "search": "At each count the learned potential PET-MAD began 64 to 96 relaxations, of ordered and random arrangements and of changes to the lowest. Another learned potential also ranked the lowest, with short anneals. DFT relaxed up to 5 of each count, and a lower one may exist.", "reaction": "8 CH4(g) + 2 NH3(g) → iPr-amd* + 10.5 H2(g)", "how_to_read": "A further copy's energy is the mean for those added since the row before. Structures have z from the clean slab's highest atom, and leave out H. Distances between copies leave out H.", "clean_face_in_rev-vdW-DF2": {"sides_Å": [[14.11, 0.0], [-4.7, 11.64]], "repeats_of_its_smallest_cell": 14, "work_function_eV": 4.87, "highest_atoms_Å": "Al 7.06 7.49 -2.12; Al 9.41 4.16 -2.12; Al 11.76 0.83 -2.12; Al 4.70 5.82 -2.12; Al 7.06 2.50 -2.12; Al 4.70 10.81 -2.12; Al 0.00 7.49 -2.12; Al 2.35 4.16 -2.13; Al 4.70 0.83 -2.12; Al 2.35 9.15 -2.12; Al 11.76 5.82 -2.13; Al 0.00 2.50 -2.12; Al -2.35 10.81 -2.12; Al 9.41 9.15 -2.12; Ni 7.05 9.98 -2.16; Ni 9.41 6.65 -2.16; Ni 11.76 3.33 -2.16; Ni 4.70 8.32 -2.16; Ni 7.05 4.99 -2.16; Ni 9.41 1.67 -2.16; Ni 0.00 9.98 -2.16; Ni 2.35 6.65 -2.15; Ni 4.70 3.33 -2.16; Ni 7.05 0.00 -2.16; Ni -2.35 8.32 -2.16; Ni 0.00 4.99 -2.16; Ni 2.35 1.66 -2.16; Ni 14.11 0.00 -2.16; Al 5.88 9.15 0.00; Al 8.23 5.82 0.00; Al 10.58 2.50 0.00; Al 3.53 7.49 0.00; Al 5.88 4.16 0.00; Al 8.23 0.83 0.00; Al -1.18 9.15 0.00; Al 1.17 5.82 0.00; Al 3.53 2.50 0.00; Al 1.17 10.81 0.00; Al 10.58 7.49 0.00; Al -1.18 4.16 0.00; Al 1.17 0.83 0.00; Al 8.23 10.81 0.00; Ni 8.23 8.32 -0.20; Ni 10.58 4.99 -0.20; Ni 12.93 1.66 -0.20; Ni 5.88 6.65 -0.20; Ni 8.23 3.33 -0.20; Ni 10.58 0.00 -0.20; Ni 1.18 8.32 -0.20; Ni 3.52 4.99 -0.20; Ni 5.88 1.67 -0.20; Ni 3.53 9.98 -0.20; Ni -1.18 6.66 -0.20; Ni 1.17 3.33 -0.20; Ni 3.53 0.00 -0.20; Ni -3.53 9.98 -0.20"}, "layers": [{"copies": 1, "per_nm²": 0.6, "each_further_copy_eV": {"rev-vdW-DF2": 5.4, "r²SCAN+rVV10": 6.24, "optB88-vdW": 5.15, "RPBE": 8.67, "range": "3.52 eV, 55% of their mean size (1.09 eV without RPBE)", "signs": "agree"}, "in_rev-vdW-DF2": {"copies_by_their_bonds": {"N to 1 Al (×2)": 1}, "bonds_to_the_slab_Å": {"N–Al": "1.97 to 1.98"}, "mean_bader_charge_e": -0.93, "work_function_eV": 3.99, "largest_move_of_a_slab_atom_Å": 0.2, "structure_Å": "C 2.12 1.80 4.26; C 2.29 1.71 2.76; N 1.73 0.70 2.08; C 1.32 -0.58 2.72; C 2.45 -1.34 3.41; C 0.01 -0.50 3.51; N 2.95 2.66 2.09; C 3.38 3.93 2.71; C 4.71 3.83 3.47; C 2.30 4.73 3.45"}}, {"copies": 2, "per_nm²": 1.2, "each_further_copy_eV": {"rev-vdW-DF2": 5.4, "r²SCAN+rVV10": 6.3, "optB88-vdW": 5.07, "RPBE": 8.74, "range": "3.67 eV, 58% of their mean size (1.23 eV without RPBE)", "signs": "agree"}, "mean_of_all_copies_eV": {"rev-vdW-DF2": 5.4, "r²SCAN+rVV10": 6.27, "optB88-vdW": 5.11, "RPBE": 8.71}, "in_rev-vdW-DF2": {"copies_by_their_bonds": {"N to 1 Al (×2)": 2}, "bonds_to_the_slab_Å": {"N–Al": "1.97 to 1.99"}, "to_the_nearest_other_copy_Å": "4.54", "mean_bader_charge_e": -0.97, "work_function_eV": 3.48, "largest_move_of_a_slab_atom_Å": 0.23, "structure_Å": "C 2.08 1.84 4.30; C 2.27 1.73 2.81; N 1.65 0.74 2.13; C 1.18 -0.50 2.78; C 2.26 -1.31 3.50; C -0.14 -0.36 3.55; N 2.98 2.64 2.14; C 3.48 3.89 2.76; C 4.80 3.70 3.51; C 2.45 4.74 3.51; C 9.68 1.48 4.30; C 9.50 1.60 2.81; N 10.11 2.58 2.13; C 10.59 3.82 2.78; C 9.51 4.63 3.50; C 11.90 3.68 3.55; N 8.78 0.69 2.14; C 8.28 -0.57 2.76; C 6.96 -0.38 3.51; C 9.32 -1.41 3.51"}}, {"copies": 3, "per_nm²": 1.8, "each_further_copy_eV": {"rev-vdW-DF2": 6.29, "r²SCAN+rVV10": 7.17, "optB88-vdW": 5.83, "RPBE": 10.63, "range": "4.80 eV, 64% of their mean size (1.34 eV without RPBE)", "signs": "agree"}, "mean_of_all_copies_eV": {"rev-vdW-DF2": 5.7, "r²SCAN+rVV10": 6.57, "optB88-vdW": 5.35, "RPBE": 9.35}, "in_rev-vdW-DF2": {"copies_by_their_bonds": {"N to 1 Al (×2)": 3}, "bonds_to_the_slab_Å": {"N–Al": "1.98 to 2.03"}, "to_the_nearest_other_copy_Å": "3.25 to 3.39", "mean_bader_charge_e": -0.98, "work_function_eV": 3.11, "largest_move_of_a_slab_atom_Å": 0.39, "structure_Å": "C -4.22 11.14 4.42; C -4.47 11.43 2.94; N -5.32 10.67 2.25; C -6.07 9.59 2.93; C -7.10 10.19 3.91; C -5.22 8.42 3.47; N -3.78 12.43 2.36; C -3.06 13.34 3.30; C -1.59 12.98 3.42; C -3.26 14.82 2.97; C 9.29 1.45 4.42; C 9.29 1.55 2.91; N 8.44 0.80 2.20; C 7.46 -0.10 2.85; C 8.05 -1.26 3.66; C 6.29 0.63 3.51; N 10.18 2.34 2.29; C 11.02 3.28 3.07; C 10.19 4.43 3.67; C 12.04 2.61 4.01; C 2.36 6.61 4.26; C 2.34 6.56 2.75; N 3.49 6.57 2.05; C 4.79 6.19 2.66; C 5.39 7.23 3.59; C 4.87 4.77 3.21; N 1.19 6.53 2.07; C -0.08 7.00 2.67; C -0.01 8.38 3.31; C -0.84 5.98 3.51"}}, {"copies": 4, "per_nm²": 2.4, "each_further_copy_eV": {"rev-vdW-DF2": 9.38, "r²SCAN+rVV10": 9.99, "optB88-vdW": 9.09, "RPBE": 15.28, "range": "6.19 eV, 57% of their mean size (0.90 eV without RPBE)", "signs": "agree"}, "mean_of_all_copies_eV": {"rev-vdW-DF2": 6.62, "r²SCAN+rVV10": 7.42, "optB88-vdW": 6.29, "RPBE": 10.83}, "in_rev-vdW-DF2": {"copies_by_their_bonds": {"N to 1 Al; N to 1 Ni": 2, "N to 1 Al (×2)": 1, "N to 1 Al; N to 1 Al and 1 Ni": 1}, "bonds_to_the_slab_Å": {"N–Al": "1.95 to 2.09", "N–Ni": "2.05 to 2.22"}, "to_the_nearest_other_copy_Å": "3.06 to 3.13", "mean_bader_charge_e": -0.89, "work_function_eV": 2.91, "largest_move_of_a_slab_atom_Å": 0.58, "structure_Å": "C -4.52 10.95 4.54; C -4.66 11.33 3.07; N -5.76 10.98 2.39; C -6.90 10.32 3.07; C -6.62 8.85 3.31; C -7.53 11.02 4.29; N -3.69 12.01 2.47; C -2.41 12.26 3.18; C -1.53 11.02 3.18; C -2.47 12.90 4.58; C -2.62 5.29 4.06; C -1.96 5.32 2.69; N -1.60 6.46 2.11; C -1.70 7.71 2.91; C -1.03 7.68 4.29; C -3.15 8.23 3.01; N -1.78 4.15 2.04; C -2.14 2.86 2.65; C -1.31 2.45 3.86; C -3.63 2.62 2.89; C 2.70 6.81 4.00; C 2.25 6.77 2.56; N 2.44 7.85 1.73; C 2.74 9.11 2.44; C 4.15 9.19 3.02; C 1.59 9.44 3.38; N 1.73 5.67 2.06; C 1.81 4.42 2.86; C 3.28 3.98 3.03; C 1.06 4.47 4.19; C 7.06 3.40 4.37; C 6.55 3.29 2.94; N 6.26 2.13 2.37; C 6.43 0.92 3.20; C 7.91 0.55 3.33; C 5.74 0.94 4.59; N 6.38 4.43 2.24; C 6.70 5.71 2.89; C 8.23 5.89 3.04; C 5.93 6.00 4.20"}}], "denser_layers": "With 5 copies PET-MAD's relaxations left no such layer: two copies came within bonding distance (27 starts); one of the slab's atoms left its site (4 starts); a copy rose out of contact with the slab (1 start). DFT didn't try that count. Beyond 3 in the cell further copies bind over 3.5 eV more weakly than a lone one in rev-vdW-DF2, so those rows are forced packings. A real layer may saturate well before that.", "whether_the_methods_agree_on_further_copies": {"margin_eV": 0.05, "on_each_member's_sign": {"agree": 4, "disagree": 0}, "on_each_pair's_order": {"agree": 5, "disagree": 1}}, "run_times": ["a search for a fragment's layers with the learned potential PET-MAD (274 atoms): 4,321 s on 16 vCPUs (AMD EPYC).", "anneals by molecular dynamics, and relaxations with a learned potential, and not DFT, 4 runs (139 to 220 atoms): 133 to 145 s each on one shared H100.", "relaxations with a learned potential, and not DFT, 4 runs (139 to 220 atoms): 2 to 5 s each on one shared H100.", "rev-vdW-DF2 relaxation of a slab in our DFT code, 19 runs (112 to 220 atoms): 39 to 1,444 s each on 16 vCPUs (AMD EPYC, Intel Xeon).", "rev-vdW-DF2 single point on a slab in our DFT code, with a search for lower electronic states, 5 runs (112 to 193 atoms): 33 to 535 s each on 16 vCPUs (AMD EPYC).", "r²SCAN+rVV10 single point on a slab in our DFT code, with a search for lower electronic states, 4 runs (112 to 193 atoms): 213 to 388 s each on 16 vCPUs (AMD EPYC).", "optB88-vdW single point on a slab in our DFT code, with a search for lower electronic states, 4 runs (112 to 193 atoms): 73 to 195 s each on 16 vCPUs (AMD EPYC, Intel Xeon).", "RPBE single point on a slab in our DFT code, with a search for lower electronic states, 4 runs (112 to 193 atoms): 48 to 76 s each on 16 vCPUs (AMD EPYC).", "rev-vdW-DF2 single point on a slab in our DFT code, with a search for lower electronic states (220 atoms): 238 s on 32 vCPUs (AMD EPYC).", "r²SCAN+rVV10 single point on a slab in our DFT code, with a search for lower electronic states (220 atoms): 167 s on 32 vCPUs (AMD EPYC).", "optB88-vdW single point on a slab in our DFT code, with a search for lower electronic states (220 atoms): 62 s on 32 vCPUs (AMD EPYC).", "RPBE single point on a slab in our DFT code, with a search for lower electronic states (220 atoms): 46 s on 32 vCPUs (AMD EPYC)."]}